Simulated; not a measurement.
{"fragment": "NiCl2", "formula": "NiCl2", "covered_by": "C2H5*, 5 in the cell, or 5.3 a nm²", "face": "NiAl(110)", "about": "Part of a network of reactions for the thermal atomic layer deposition of NiAl on itself. The slab was cut from the crystal at rev-vdW-DF2's lattice (a = 2.881 Å), and is 6.2 Å thick, with its lowest 50% of atoms held and Al and Ni outermost. In rev-vdW-DF2 it had the lowest surface energy of 8 endings of 5 low-index faces that aren't polar, each in its smallest cell, at chemical potentials midway between those of the film's equilibria with its two neighbouring solids. In rev-vdW-DF2's tests of this slab with Cl, CO and an adatom, a finer k-mesh than the energies' moved an energy of adsorption by up to 0.02 eV (1.2%), a wider cell (where the site was the same) by 0.01 eV (1.1%), and more held layers by 0.04 eV (2.9%), where the percentages are of those energies' mean size.", "method": "Plane-wave PAW DFT in our DFT code. rev-vdW-DF2 made the structures and vibrations, from starts that learned potentials proposed, and r²SCAN+rVV10, optB88-vdW and RPBE are single points on those structures. optB88-vdW is close kin to rev-vdW-DF2, so their agreement shows little. RPBE has no dispersion, so it binds large fragments too weakly, to the slab and to each other. A star marks what is adsorbed. Energies are electronic, with no zero-point energy unless they say so. PET-MAD ran with D3 dispersion. The slab is Al32Ni32, with its lowest 32 atoms held, in a cell of 0.94 nm² by 22.5 Å, with a dipole correction. Its k-mesh is 2×2 shifted for structures and 3×3 for energies, which are extrapolated from a Gaussian smearing of 0.2 eV. Each energy had a search for lower electronic states. rev-vdW-DF2's also tested for a magnet, and the other methods have spin only where it found one. In a bond or a structure the slab's atoms are marked (s) and the layer's (l), and z is from the slab's highest atom under the layer alone. Atoms count as bonded within 1.22 times the sum of their covalent radii plus 0.1 Å, and hollows of different stacking aren't told apart. Wavenumbers are with the slab held still, so by the reduced mass the stretch of a bond to one of its atoms is too low, by up to about half where that atom is much the lighter. The layer is held still too, so the stretch of a heavy atom's bond to one of its light atoms can be several times too low. The layer's copies are spectators, and whatever the equation names is added to them. Every structure has that same count, which stay whole on the slab but are arranged anew, and its energy is taken against the layer alone, as its own search arranged it, which needn't be the lowest way. What is added can squeeze the spectators into the rest of a small cell, which can cost more than on a wide face at this coverage. Only a metal atom that is added, bare or in a complex, may bond to spectators, and not if one of its ligands is their like. Any other bond to one counts as another species, and so as another step. Whether such a layer would form, or last at a process's temperature, isn't tested here.", "the_layer_alone_in_rev-vdW-DF2": {"copies_by_their_bonds": {"C to 1 Al": 4, "C to 1 Al and 1 Ni": 1}}, "known_errors": ["Against 9 binding energies of H, O and small molecules on Ru, Rh and Ir, derived from measurements, the mean absolute error was 0.33 eV (29% of the mean size) in rev-vdW-DF2, 0.49 (43%) in r²SCAN+rVV10, 0.33 (29%) in optB88-vdW and 0.29 (25%) in RPBE. In rev-vdW-DF2, all of them were too strong. RPBE's error is mostly that of NH₃ and two alkanes, which it binds too weakly or not at all. In rev-vdW-DF2, 7 differences between them of over 0.2 eV (0.61 on average) were 25% off, and 100% had the right sign. So rev-vdW-DF2 missed our pass mark (0.2 eV and 25%, with differences under 50% off and 85% right in sign). Trends between faces are barely tested. No measured case had a halogen, a precursor or a large ligand, or was on Mo or a compound.", "In all 26 whole reactions that were checked against tabulated enthalpies (of metal halides, carbonyls and RuO₄), all four methods put the way from the gaseous precursor to the film too far uphill, by a mean 1.6 to 1.9 eV a molecule (47% to 57% of the mean size). Their spread doesn't show this error, and how it's shared among the steps is unknown.", "That check is of clean faces. Among spectators only two values were checked, water's binding among O on Ru and CO's barrier to burning among O on Rh (with 0.44 of a layer, against the measured 0.5), and the mean absolute error was 0.18 eV (20% of the mean size) in rev-vdW-DF2, 0.33 (37%) in r²SCAN+rVV10, 0.18 (21%) in optB88-vdW and 0.27 (30%) in RPBE. These are too few for a pass.", "A lower arrangement may exist. A fragment that is no step's reactant has seldom had such a start.", "Of 161 random states and tops on covered faces, a search twice as long from another seed found one lower by over 0.1 eV for 29 (18%), by 1.12 eV at most, and only a higher one for 25. It found one for 1 of the 2 that had none.", "In 14 random cases with no spin in the narrower cells, VASP's r²SCAN+rVV10 gave the saddles' heights over their two ends within 0.008 eV of this program's on average (1.0% of their mean size), and 0.04 eV at worst."], "search": "The learned potential PET-MAD relaxed 56 starts, and then 48 changes to the lowest. The starts brought the free molecule down onto the layer or into a hole in it, or took its poses from the clean face, so a lower form may lie behind a barrier. Some were set aside, as it broke up (5 starts); a spectator rose out of contact with the slab (3 starts). Another learned potential relaxed the lowest again. DFT relaxed 4 of the proposed structures.", "reaction": "NiCl2(g) → NiCl2*", "its_energy_eV": {"covered": {"rev-vdW-DF2": -2.78, "r²SCAN+rVV10": -2.87, "optB88-vdW": -2.6, "RPBE": -0.64, "range": "2.23 eV, 100% of their mean size (0.27 eV without RPBE)", "signs": "agree"}, "clean": {"rev-vdW-DF2": -3.1, "r²SCAN+rVV10": -2.76, "optB88-vdW": -3.09, "RPBE": -2.0}}, "rise_from_the_clean_face_eV": {"rev-vdW-DF2": 0.32, "r²SCAN+rVV10": -0.11, "optB88-vdW": 0.49, "RPBE": 1.36, "range": "1.47 eV, 258% of their mean size (0.60 eV without RPBE)", "signs": "differ"}, "entrance": "PET-MAD pressed the molecule through the layer onto the slab and lifted it off in several ways, and DFT relaxed only the highest point of the lowest one or two, with the height of its centre held and springs that keep its bonds from stretching far, which can raise it. A point whose layer then moved by over 0.8 Å is passed over, so the easiest way in may be lower. It lay 5.2 Å from the slab, and at -0.49 eV against the free molecule in rev-vdW-DF2. So no clear barrier over the gas was seen, but the potential may hide one further in. The layer moved by up to 0.4 Å in that relaxation, so a point further in may lie higher.", "in_rev-vdW-DF2": {"bonded": "Ni to 2 Al and 2 Ni; Cl to 1 Ni (×2)", "bonded_on_the_clean_face": "Ni to 2 Al and 2 Ni; Cl to 1 Al (×2)", "bonds_to_the_slab_Å": {"Ni1–Al(s)": [2.32, 2.32], "Ni1–Ni(s)": [2.58, 2.6], "Cl2–Ni(s)": [2.36], "Cl3–Ni(s)": [2.38]}, "own_bonds_Å": {"Ni1–Cl2": 2.14, "Ni1–Cl3": 2.14}, "bader_charge_e": -1.33, "bader_charges_e": {"Ni1": -0.29, "Cl2": -0.52, "Cl3": -0.52}, "work_function_eV": {"the_layer_alone": 4.26, "with_it": 4.26}, "wavenumbers_cm-1": "98 99 111 148 156 160 179 311 383", "to_the_nearest_spectators_Å": ["Ni1–H(l) 2.62", "Cl3–H(l) 2.73", "Cl2–H(l) 2.78"], "structure_Å": "Ni1 0.00 0.00 1.24; Cl2 1.59 -1.23 1.97; Cl3 -1.55 1.26 1.99; Al(s) 0.88 1.16 -0.56; Al(s) -0.89 -1.27 -0.48; Ni(s) -1.63 1.15 -0.38; Ni(s) 1.61 -1.22 -0.39; H(l) 1.77 1.60 2.32; H(l) -1.25 3.85 2.78; H(l) -0.79 -2.49 2.67"}, "run_times": ["a search for a fragment's layers with the learned potential PET-MAD (148 atoms): 3,799 s on 16 vCPUs (AMD EPYC).", "anneals by molecular dynamics, and relaxations with a learned potential, and not DFT (99 atoms): 113 s on one shared H100.", "relaxations with a learned potential, and not DFT, 2 runs (99 to 102 atoms): 1 to 2 s each on one shared H100.", "rev-vdW-DF2 relaxation of a slab in our DFT code, 9 runs (99 to 102 atoms): 65 to 171 s each on 16 vCPUs (AMD EPYC, Intel Xeon).", "rev-vdW-DF2 single point on a slab in our DFT code, with a search for lower electronic states, 8 runs (99 to 102 atoms): 19 to 431 s each on 16 vCPUs (AMD EPYC, Intel Xeon).", "a search for a fragment's poses with the learned potential PET-MAD (67 atoms): 563 s on 16 vCPUs (AMD EPYC).", "a search for a fragment's poses among spectators with the learned potential PET-MAD (102 atoms): 1,572 s on 16 vCPUs (Intel Xeon).", "r²SCAN+rVV10 single point on a slab in our DFT code, with a search for lower electronic states, 4 runs (99 to 102 atoms): 97 to 169 s each on 16 vCPUs (AMD EPYC, Intel Xeon).", "optB88-vdW single point on a slab in our DFT code, with a search for lower electronic states, 4 runs (99 to 102 atoms): 32 to 75 s each on 16 vCPUs (AMD EPYC, Intel Xeon).", "RPBE single point on a slab in our DFT code, with a search for lower electronic states, 4 runs (99 to 102 atoms): 19 to 39 s each on 16 vCPUs (AMD EPYC, Intel Xeon).", "rev-vdW-DF2 force constants of an adsorbate by finite differences in our DFT code (102 atoms): 434 s on 16 vCPUs (Intel Xeon).", "rev-vdW-DF2 relaxation with a molecule's height held in our DFT code, with the learned potential PET-MAD choosing the steps, 2 runs (102 atoms): 463 to 1,137 s each on 16 vCPUs (AMD EPYC, Intel Xeon).", "rev-vdW-DF2 single point on a slab in our DFT code, with a search for lower electronic states (102 atoms): 211 s on 32 vCPUs (AMD EPYC).", "r²SCAN+rVV10 single point on a slab in our DFT code, with a search for lower electronic states (102 atoms): 472 s on 32 vCPUs (AMD EPYC).", "optB88-vdW single point on a slab in our DFT code, with a search for lower electronic states (102 atoms): 187 s on 32 vCPUs (AMD EPYC).", "RPBE single point on a slab in our DFT code, with a search for lower electronic states (102 atoms): 210 s on 32 vCPUs (AMD EPYC)."]}